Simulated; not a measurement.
{"formula": "Sr3Sn2VO9", "space_group": "C2/m", "property": "relaxed structure and formation energy", "method": {"name": "r²SCAN+U (U = 1 eV on V)", "program": "dft", "known_error": "On oxides and halides with a U in our tests, it missed measured formation enthalpies by 0.03 eV per atom and volumes by 1% on average. Its competing phases and elements may have used any of our builds. Put on one zero, their energies agreed within 0.13 meV per atom in nine of ten, but about one magnetic run in fifty ended in another state."}, "notes": ["A learned potential took the relaxation's first steps, and DFT finished it. No distortion of lower symmetry was looked for, except any that an order of spins or orbitals brings, so the crystal may be unstable against one.", "The values with spin–orbit coupling rest on a further run, with no atom moved and the spins started along c. All the others leave it out.", "The hull is built from a list of measured and predicted phases of these elements, in the same method. Most of those were relaxed by a learned potential and then loosely by DFT, which in a few left the potential's cell as it was.", "The energies of the metals with a U, and of O₂, F₂ and Cl₂, each have a shift that is fitted to measured formation enthalpies.", "A label such as Sr1 counts that element's sites, in the structure's order.", "Our list of phases has no other structure of this formula, so none was compared.", "Its gap is called direct or indirect in the zone of the magnetic cell, which is twice as large as the crystal's primitive cell and folds its bands.", "In our tests on six oxides and oxyhalides of Ti or V with one d electron, the gap in r²SCAN with a U was 0.1 to 0.7 eV too narrow in three, but about 0.8 too wide in the three whose measured gaps are only 0.1 to 0.2 eV.", "r²SCAN+U can choose the wrong magnetic order, or give one to a crystal that really has none.", "A U can give moments to a compound with one d electron that really has none, as it does the metal SrVO₃, and VO₂, whose ions really pair.", "With a U, an order of the d orbitals can distort a crystal far more than it really does."], "caution": "Some of these results are doubtful; see the notes after them.", "structure": {"cell": {"a": 9.739, "b": 5.679, "c": 6.921, "beta": 91.02}, "sites": [["Sr", "2a", 0, 0, 0], ["Sr", "4i", 0.3349, 0, 0.3351], ["Sn", "4i", 0.3307, 0, 0.827], ["V", "2c", 0, 0, 0.5], ["O", "2b", 0, 0.5, 0], ["O", "4e", 0.25, 0.25, 0], ["O", "4i", 0.145, 0, 0.6765], ["O", "8j", 0.095, 0.2465, 0.3491]], "relaxed_in": "r²SCAN+U (U = 1 eV on V)", "before_relaxation": {"source": "a calculated one from the Alexandria database", "space_group": "P-3m1", "cell": {"a": 5.718, "c": 7.025}, "sites": [["Sr", "1a", 0, 0, 0], ["Sr", "2d", "1/3", "2/3", 0.3367], ["Sn", "2d", "1/3", "2/3", 0.8281], ["V", "1b", 0, 0, 0.5], ["O", "3e", 0.5, 0, 0], ["O", "6i", 0.1623, 0.8377, 0.6606]]}}, "values": {"formation_energy_eV_per_atom": -2.658, "energy_above_hull_meV_per_atom": 50, "band_gap_eV": 1.34, "gap_is_direct": false, "least_direct_gap_eV": 1.38, "density_g_per_cm3": 6.03, "volume_Å3_per_atom": 12.76, "magnetic_order": "antiferromagnetic", "kind_of_order_is_decided_in_this_method": true, "net_moment_μB_per_formula_unit": 0.0, "formation_energy_with_spin_orbit_eV_per_atom": -2.655, "band_gap_with_spin_orbit_eV": 1.34, "dimensions_of_bonding": 3, "is_polar": false, "nearest_neighbours_Å": {"V–O": 1.85, "Sn–O": 2.02, "Sr–O": 2.67}, "neighbours": {"Sr1 and Sr2": "12 O at 2.67 to 3.03 Å [SrO₁₂ cuboctahedron]", "Sn": "6 O (3 at 2.02, 2 at 2.03 and 1 at 2.07 Å) [SnO₆ octahedron, angles 87 to 93°]", "V": "6 O (2 at 1.85 and 4 at 1.99 Å) [VO₆ octahedron]", "O1 and O2": "2 Sn at 2.02 Å (180° apart) and 4 Sr at 2.82 to 2.85 Å", "O3 and O4": "1 V at 1.85 to 1.99 Å, 1 Sn at 2.03 to 2.07 Å (V–O–Sn 169 to 172°) and 4 Sr at 2.67 to 3.03 Å"}, "shortest_distances_of_other_pairs_Å": {"Sr–Sn": 3.41, "Sr–V": 3.45, "Sn–V": 3.9, "Sr–Sr": 3.91}, "lowest_mixture_of_other_formulas": [{"formula": "SrSnO3", "space_group": "Pnma", "share_of_atoms": 0.5, "formation_energy_eV_per_atom": -2.571, "structure_is_from": "the Materials Project"}, {"formula": "Sr3V2O8", "space_group": "R-3m", "share_of_atoms": 0.433, "formation_energy_eV_per_atom": -3.057, "structure_is_from": "the Materials Project"}, {"formula": "SnO2", "space_group": "P4_2/mnm", "share_of_atoms": 0.05, "formation_energy_eV_per_atom": -1.968, "structure_is_from": "the Materials Project"}, {"formula": "Sn", "share_of_atoms": 0.017}], "energy_above_that_mixture_meV_per_atom": 50}, "notes_on_the_results": {"notes": ["The crystal's relaxation began in space group P-3m1 with 15 atoms in the primitive cell, and didn't keep that symmetry.", "Through its 12 O, Sr1 shares faces with 6 Sr, 6 Sn and 2 V, and corners with 12 Sr. Through its 12 O, Sr2 shares faces with 6 Sr, 5 Sn and 3 V, and corners with 12 Sr. Through its 6 O, Sn shares faces with 8 Sr, and corners with 3 Sn (Sn–O–Sn 180°) and 3 V. Through its 6 O, V shares faces with 8 Sr, and corners with 6 Sn.", "The formation energy is relative to fcc Sr (ferromagnetic in r²SCAN, unlike the real metal; the moments lower that metal by about 8 meV per Sr atom), grey Sn, V's fitted energy and O₂'s fitted energy.", "Occupations of the d shells' natural orbitals, out of 1 for each spin, with U = 1 eV on V: V, majority 0.99, 0.35, 0.28, 0.23 × 2 and minority 0.31, 0.27, 0.19 × 2, 0.13.", "The electrons with a U may settle in several states, and this is the lowest that a search found in this cell. The orbitals with a U have less symmetry than the starting structure, and the atoms were free to follow."]}, "run_times": {"relaxation_and_ground_state": ["The learned potential PET-OMat, first guess at the structure, which DFT may not use (15 atoms): 8 s on 4 vCPUs (AMD EPYC).", "r²SCAN+U single point (15 atoms, 4×4×4 k-mesh, spin-polarised): 27 s on 4 vCPUs (AMD EPYC).", "r²SCAN+U search for the lowest filling of the orbitals, 3 runs (spin-polarised, light settings): from 31 s (30 atoms, 8 k-points) to 2.5 min (15 atoms, 18 k-points) on 4 vCPUs (AMD EPYC), summing to 4.4 min.", "r²SCAN+U single point, 12 runs (15 atoms): from 7 s (48 k-points, light settings) to 71 s (4×4×4 k-mesh, spin-polarised) on 4 vCPUs (AMD EPYC), summing to 5.2 min.", "r²SCAN+U single point, 10 runs (spin-polarised): from 5 s (30 atoms, 18 k-points, light settings) to 31 s (30 atoms, 120 k-points) on 16 vCPUs (AMD EPYC), summing to 2.1 min.", "r²SCAN+U relaxation, 3 runs (15 atoms, spin-polarised): from 18 s (48 k-points, 8 steps) to 28 s (5×5×5 k-mesh, 7 steps) on 16 vCPUs (AMD EPYC), summing to 65 s.", "r²SCAN+U single point with band energies, 3 runs (30 atoms, spin-polarised): from 18 s (18 k-points, bands at 14 k-points) to 71 s (120 k-points, bands at 106 k-points) on 16 vCPUs (AMD EPYC), summing to 2.2 min.", "r²SCAN+U+SOC single point with band energies (30 atoms, 18 k-points, bands at 14 k-points): 34 s on 16 vCPUs (AMD EPYC).", "Together these used 2.3 vCPU-hours."]}}